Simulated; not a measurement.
{"formula": "OsOBr2", "space_group": "Immm", "property": "a calculation that gave no result", "of": {"calculation": "a fit to the energies of spin orders", "settings": {"transition": "Néel"}}, "method": {"name": "a fit to the energies of spin orders, for the crystal as relaxed in r²SCAN+rVV10", "program": "The DFT code for the ground state"}, "notes": ["The remaining notes are on the crystal's structure and ground state.", "Without a U, the gap in r²SCAN+rVV10 of a compound with moments on an open d shell can be several times too narrow.", "r²SCAN+rVV10 can choose the wrong magnetic order, or give one to a crystal that really has none."], "caution": "The crystal's structure or ground state is in some doubt; see the notes after the results.", "structure": {"cell": {"a": 3.701, "b": 3.767, "c": 11.911}, "sites": [["Os", "2a", 0, 0, 0], ["O", "2b", 0, 0.5, 0.5], ["Br", "4j", 0.5, 0, 0.3577]], "relaxed_in": "r²SCAN+rVV10", "starting_structure": "a calculated one from the Open Quantum Materials Database"}, "ground_state": {"method": "r²SCAN+rVV10", "program": "dft", "energy_above_hull_meV_per_atom": 0, "magnetic_order": "antiferromagnetic"}, "notes_on_the_results": {"notes": ["The calculation in r²SCAN+rVV10 gave no ordering temperature. The couplings were to be fitted to the energies of collinear orders. 16 runs were made, in cells of up to 16 atoms, of which 12 are left out, for moments that changed their sizes or directions. The k-meshes have 64 to 120 points. That leaves too few to fix the couplings, so there are no values. Spins that turn over or change size with their order don't follow a Heisenberg model.", "The remaining notes are on the crystal's structure and ground state.", "The ground state leaves out spin–orbit coupling, which is strong on Os, and can change or remove the moments, and with them the order and any gap.", "By the formula's charges, its Os has four 5d electrons, and in an octahedron spin–orbit coupling usually leaves such an ion with no moment (J = 0). So the real crystal may well have no moments on Os, and no order of them. In our tests K₂OsBr₆ and Ba₂YIrO₆ kept their moments even with the coupling, though both are really non-magnetic (Warzanowski et al., doi:10.1103/PhysRevB.108.125120, 2023; and Hammerath et al., arXiv:1707.06027, 2017)."]}, "run_times": {"this_calculation": ["r²SCAN+rVV10 single point, 14 runs (8 atoms, spin-polarised): from 12 s (112 k-points) to 29 s (120 k-points) on 4 vCPUs (Intel Xeon), summing to 3.8 min.", "r²SCAN+rVV10 single point, 15 runs (16 atoms, spin-polarised): from 7 s to 22 s (both of those: 64 k-points) on 16 vCPUs, summing to 3.6 min.", "Together these used 74 vCPU-minutes."]}}